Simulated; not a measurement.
{"formula": "C20H11NO2", "space_group": "C2/c", "property": "refractive index and optical absorption", "method": {"name": "r²SCAN+rVV10 by independent particles, moved to HSE06's gap, without excitons, local fields, phonons or spin–orbit coupling", "program": "dft", "known_error": "In our tests on three crystals of molecules or rare-gas atoms the refractive index was 6 to 9% too high, partly because their relaxed cells are denser than the measured ones."}, "notes": ["Local fields, which are strong in a molecule or a molecular ion, would lower the index most along its bonds, and can halve the birefringence, though they hardly changed a carbonate's.", "The onsets rest on HSE06's gap, which is too narrow in such crystals, and leave out excitons, which lower a real edge and so take back much of that error, or reverse it. In our two tests, that gap lay 0.3 and 0.4 eV above the measured edge of absorption.", "The remaining notes are on the crystal's structure and ground state.", "In a crystal of molecules, the gap in r²SCAN+rVV10 was typically 35 to 45% narrower than by G₀W₀ in our tests."], "structure": {"cell": {"a": 9.021, "b": 13.331, "c": 10.435, "beta": 90.28}, "sites": [["C", "4e", 0, 0.1322, 0.25], ["C", "4e", 0, 0.3432, 0.25], ["C", "8f", 0.0599, 0.4057, 0.8811], ["C", "8f", 0.0932, 0.4976, 0.3372], ["C", "8f", 0.1201, 0.185, 0.2984], ["C", "8f", 0.1212, 0.2895, 0.3014], ["C", "8f", 0.1505, 0.3597, 0.9708], ["C", "8f", 0.1919, 0.0034, 0.5219], ["C", "8f", 0.2174, 0.4477, 0.3886], ["C", "8f", 0.2234, 0.0924, 0.9805], ["C", "8f", 0.247, 0.3421, 0.3593], ["H", "4e", 0, 0.0509, 0.25], ["H", "8f", 0.0375, 0.3657, 0.6513], ["H", "8f", 0.0978, 0.0451, 0.4856], ["H", "8f", 0.1194, 0.2857, 1.0041], ["H", "8f", 0.1515, 0.1294, 0.9115], ["H", "8f", 0.2162, 0.1468, 0.337], ["O", "8f", 0.1359, 0.2, 0.612], ["N", "4e", 0, 0.4471, 0.25]], "relaxed_in": "r²SCAN+rVV10", "starting_structure": "a measured one from the Crystallography Open Database"}, "values": {"refractive_index_at_long_wavelengths": 2.02, "electronic_permittivity": 4.07, "refractive_index_at_589_nm": 2.18, "refractive_index_at_589_nm_by_polarisation": {"at 33° from c": 1.65, "along b": 2.29, "at 33° from a": 2.52}, "birefringence_at_long_wavelengths": 0.633, "birefringence_at_589_nm": 0.877, "abbe_number": null, "onset_of_direct_absorption_at_1_per_μm_eV": 2.75, "onset_above_band_gap_eV": 0.1, "onset_of_direct_absorption_at_10_per_μm_eV": 2.82, "direct_absorption_at_589_nm_per_μm": 0, "efficiency_of_an_ideal_solar_cell_0.5_μm_thick_by_direct_absorption_percent": 6.4}, "ground_state": {"method": "r²SCAN+rVV10", "program": "dft", "energy_above_hull_meV_per_atom": 202, "magnetic_order": "none"}, "notes_on_the_results": {"notes": ["Every transition is moved up by 0.61 eV, which makes the least direct gap 2.75 eV, as in HSE06. The band gap in HSE06 is 2.65 eV, and without phonons nothing is absorbed between the two.", "The transition across r²SCAN+rVV10's least direct gap, at Γ, is weak: its Kane energy 2|p|²/m is 0.67 eV, as a mean over polarisations. The first transition at that point whose mean Kane energy is 1 eV or more lies 1.51 eV higher. But absorption is strong just above that gap, so the transition across the least direct gap doesn't describe the edge.", "Some polarisation reaches 1 per μm at 2.75 eV, and at 2.98 eV all of them do, a spread of 0.23 eV. The first polarisation lies at 38° from a and the last at 29° from c, 82° apart.", "Up to 10 eV, the mean ε₂, smoothed by 0.1 eV, has peaks of 4.2 at 3.0 eV, 6.2 at 4.5 eV, 4.3 at 5.0 eV and 4.6 at 5.8 eV.", "The mean index rises by 0.2419 from 656 to 486 nm, for an Abbe number of 4.9, which doesn't count, since the crystal absorbs at or near those wavelengths.", "Sunlight (AM1.5G) offers 4.5 mA/cm² above the band gap of 2.65 eV, of which a film 500 nm thick on a mirror, with no reflection at its front, absorbs 3.0 by direct transitions. With only the radiative loss of a perfect absorber with that gap, a film's efficiency would be 6.4%.", "The remaining notes are on the crystal's structure and ground state.", "Its volume ends 6% smaller than in the measured structure from which it began. The calculation leaves out thermal and zero-point expansion."]}, "run_times": {"this_property": ["HSE06 single point with band energies (68 atoms, 18 k-points, bands at 6 k-points): 59 s on 32 vCPUs (Intel Xeon).", "r²SCAN+rVV10 single point with independent-particle optics (68 atoms, 30 k-points, 265 bands, k·p interpolation between the k-points): 59 s on 16 vCPUs (Intel Xeon).", "r²SCAN+rVV10 single point with independent-particle optics (68 atoms, 30 k-points, 1 k-point for the optics, 87 empty bands): 33 s on 16 vCPUs (Intel Xeon).", "Together these used 56 vCPU-minutes."]}}